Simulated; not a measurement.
{"formula": "MgTiO3", "space_group": "R-3", "property": "the optical frequencies, with the atoms that move in each", "method": {"name": "lattice dynamics at Γ, starting from the crystal as relaxed in vdW-DF3-opt2", "program": "VASP 6.6.1", "run_in": "vdW-DF3-opt2", "as_run": ["VASP calculated the vibrations at Γ from displacements in vdW-DF3-opt2, for the relaxed crystal."], "in_general": "The harmonic frequencies at the zone centre of the primitive cell are calculated in the ground state's own method and magnetic order, for a metal or an insulator. They leave out the longitudinal shift, anharmonicity and the rest of the zone, so they can't show that a crystal is stable. Against 15 or more crystals' measurements, r²SCAN's and HSE06's highest frequency was typically 2 or 3% off, more if soft. Our DFT code gives the force constants, or VASP the forces on displaced atoms, from which our own scripts take them. The scripts impose the crystal's symmetry and the acoustic sum rule, and find the modes."}, "notes": ["VASP calculated the vibrations at Γ from displacements in vdW-DF3-opt2, for the relaxed crystal."], "values": {"lowest_optical_vibration_at_Γ_in_cm⁻¹": 222, "highest_vibration_at_Γ_without_the_longitudinal_shift_in_cm⁻¹": 700}, "structure": {"cell": {"a": 5.064, "c": 13.903}, "sites": [["Mg", "6c", 0, 0, 0.145], ["Ti", "6c", 0, 0, 0.356], ["O", "18f", 0.0176, 0.3717, 0.9199]], "relaxed_in": "vdW-DF3-opt2", "starting_structure": "a measured one from the Crystallography Open Database"}, "notes_on_the_results": {"notes": ["Optical vibrations at Γ in cm⁻¹, each with the element that has the largest share of its kinetic energy: 222 (76% Ti), 261 (×2, 45% O), 277 (×2, 87% O), 298 (72% Mg), 300 (58% O), 315 (×2, 51% Ti), 319 (×2, 54% Mg), 345 (×2, 59% Mg), 386 (95% O), 401 (46% O), 434 (×2, 92% O), 476 (×2, 64% O), 482 (98% O), 495 (63% O), 542 (×2, 85% O), 636 (×2, 84% O), 694 (93% O), 700 (98% O). In a polar crystal these are the transverse frequencies.", "Each element's frequency in cm⁻¹, if one of its atoms moved in every primitive cell, all in step, with the other atoms held, as a root mean square over sites and directions: Mg 317, Ti 347 and O 461. The root mean square of all the frequencies at Γ, with the three acoustic ones as zero, is 414 cm⁻¹."]}, "run_times": {"this_calculation": ["VASP, vdW-DF3-opt2 forces in one displaced cell for Γ phonons, 10 runs (10 atoms, 98 k-points): 1.7 to 2.6 min each on 16 vCPUs, summing to 21 min."]}}